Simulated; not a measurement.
{"formula": "Sr2Pt4In3Sb", "space_group": "P-4m2", "property": "Mössbauer parameters", "of": {"nucleus": "121Sb"}, "method": {"name": "r²SCAN", "program": "dft", "known_error": "In our tests its isomer shifts missed 16 measured ones by 0.5 mm/s on average, and its quadrupole couplings missed 83 measured ones of various elements, three of them Sb's, by 10% in the median."}, "notes": ["The parameters are for atoms at rest. Velocities are for the γ ray of 37.13 keV. The coupling is eQVzz, for the ground level's tabulated quadrupole moment Q of −543 mb (Stone, IAEA, INDC(NDS)-0833, 2021).", "The isomer shift is against InSb, from the density at the nucleus by a straight line that is fitted to the measured shifts of 16 sites. In our tests that line put InSb itself at +0.47 mm/s, and not at zero. How well it ranks similar crystals hasn't been tested.", "Spin–orbit coupling is left out, which can move the gradients at and beside Pt, In and Sb. In our tests it moved some heavy elements' by next to nothing, and Bi's in Bi₂Se₃ by over half."], "structure": {"cell": {"a": 4.761, "c": 10.339}, "sites": [["Sr", "2g", 0, 0.5, 0.2371], ["Pt", "1a", 0, 0, 0], ["Pt", "1b", 0.5, 0.5, 0], ["Pt", "2g", 0, 0.5, 0.6214], ["In", "1c", 0.5, 0.5, 0.5], ["In", "2g", 0, 0.5, 0.8787], ["Sb", "1d", 0, 0, 0.5]], "relaxed_in": "r²SCAN", "starting_structure": "a calculated one from the Alexandria database"}, "values": {"sites": {"Sb": {"isomer_shift_mm_per_s": 1.17, "quadrupole_coupling_mm_per_s": 4.25, "Vzz_1e21_V_per_m2": -9.69, "asymmetry": 0, "Vzz_axis": "along c"}}}, "ground_state": {"method": "r²SCAN", "program": "dft", "energy_above_hull_meV_per_atom": 48, "magnetic_order": "none"}, "notes_on_the_results": {"notes": ["By Löwdin's projections, Sb's valence shell holds 1.53 s and 3.35 p electrons, of which the p orbital along the axis of Vzz holds 1.20 electrons, and the two across it 1.07 each on average. These counts move charge from anions to cations, so they compare only between sites with like neighbours, and to about 0.03 electron. In our tests an imbalance of under 0.2 electron followed the gradient poorly. In a few test crystals an s electron was worth about −19 mm/s of shift, and a p electron +1."]}, "run_times": {"this_property": ["r²SCAN single point with electric field gradients (10 atoms, 1,690 k-points): 29 s on 16 vCPUs (AMD EPYC).", "r²SCAN single point with electric field gradients (10 atoms, 768 k-points): 52 s on 4 vCPUs (AMD EPYC).", "r²SCAN single point (10 atoms, 384 k-points): 47 s on 4 vCPUs (AMD EPYC).", "Together these used 14 vCPU-minutes."]}}